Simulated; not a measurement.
{"formula": "Al4Si2O8(OH)F3", "space_group": "Pc", "property": "refractive index and optical absorption", "method": {"name": "r²SCAN by independent particles, moved to HSE06's gap, without excitons, local fields, phonons or spin–orbit coupling", "program": "dft", "known_error": "In our tests on 54 crystals with direct gaps over 1.2 eV, it missed the refractive index measured below the gap by 3% on average, while Abbe numbers were about a quarter too high, and absorption near the edge was often only half the measured."}, "notes": ["The onsets share the error of HSE06's gap. In our tests on 19 crystals other than halides to which it gave over 6 eV, HSE06 missed the measured gap, mostly an edge of absorption, by 0.65 eV on average, and was usually too narrow.", "The remaining notes are on the crystal's structure and ground state.", "The gap in r²SCAN is typically 20 to 30% too narrow, by our tests."], "structure": {"cell": {"a": 4.663, "b": 8.843, "c": 9.594, "beta": 119.05}, "sites": [["Al", "2a", 0, 0.1193, 0], ["Al", "2a", 0.0221, 0.3809, 0.8355], ["Al", "2a", 0.3333, 0.1193, 0.3378], ["Al", "2a", 0.6874, 0.3814, 0.5002], ["H", "2a", 0.8356, -0.0029, 0.7564], ["Si", "2a", 0.3591, 0.1925, 0.6679], ["Si", "2a", 0.6587, 0.3111, 0.1676], ["O", "2a", 0.0405, 0.0033, 0.8542], ["O", "2a", 0.0514, 0.2811, 0.6673], ["O", "2a", 0.3174, 0.0063, 0.6686], ["O", "2a", 0.3129, 0.2631, 0.0108], ["O", "2a", 0.3929, 0.2417, 0.5114], ["O", "2a", 0.6278, 0.2612, 0.3253], ["O", "2a", 0.7019, 0.2421, 0.8264], ["O", "2a", 0.7193, 0.4941, 0.1682], ["O", "2a", 0.9635, 0.219, 0.1665], ["F", "2a", 0.3539, 0.498, 0.3605], ["F", "2a", 0.6683, 0.003, 0.4814], ["F", "2a", 0.9687, 0.4988, 0.9748]], "relaxed_in": "r²SCAN", "starting_structure": "a calculated one from the Materials Project"}, "values": {"refractive_index_at_long_wavelengths": 1.6, "electronic_permittivity": 2.55, "refractive_index_at_589_nm": 1.61, "refractive_index_at_589_nm_by_polarisation": {"at 19° from a": 1.6, "along b": 1.6, "at 48° from c": 1.61}, "birefringence_at_long_wavelengths": 0.015, "birefringence_at_589_nm": 0.015, "abbe_number": 100, "onset_of_direct_absorption_at_1_per_μm_eV": 8.38, "onset_above_band_gap_eV": 0.51, "onset_of_direct_absorption_at_10_per_μm_eV": 9.39, "direct_absorption_at_589_nm_per_μm": 0, "efficiency_of_an_ideal_solar_cell_0.5_μm_thick_by_direct_absorption_percent": 0.0}, "ground_state": {"method": "r²SCAN", "program": "dft", "energy_above_hull_meV_per_atom": 4, "magnetic_order": "none"}, "notes_on_the_results": {"notes": ["Every transition is moved up by 1.15 eV, which makes the least direct gap 7.86 eV, as in HSE06. That is also its band gap.", "The transition across r²SCAN's least direct gap, at Γ, is weak: its Kane energy 2|p|²/m is 0.04 eV, as a mean over polarisations. The first transition at that point whose mean Kane energy is 1 eV or more lies 0.30 eV higher.", "Direct absorption that is under 1 per μm, but can still matter in a thick piece, begins at the least direct gap of 7.86 eV.", "Some polarisation reaches 1 per μm at 8.25 eV, and at 8.87 eV all of them do, a spread of 0.63 eV. The first polarisation lies along b and the last at 59° from a, 90° apart.", "Up to 15 eV, the mean ε₂, smoothed by 0.1 eV, has a peak of 2.7 at 12.8 eV."]}, "run_times": {"this_property": ["HSE06 single point with band energies (38 atoms, 16 k-points, bands at 4 k-points): 33 s on 16 vCPUs (Intel Xeon).", "r²SCAN single point with independent-particle optics (38 atoms, 54 k-points, 194 bands, k·p interpolation between the k-points): 27 s on 16 vCPUs (AMD EPYC).", "r²SCAN single point with independent-particle optics (38 atoms, 54 k-points, 1 k-point for the optics, 69 empty bands): 32 s on 16 vCPUs (Intel Xeon).", "Together these used 25 vCPU-minutes."]}}